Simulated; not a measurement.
{"formula": "Sr5Ga2As6", "space_group": "Pbam", "property": "refractive index and optical absorption", "method": {"name": "r²SCAN+rVV10 by independent particles, moved to HSE06's gap, without excitons, local fields, phonons or spin–orbit coupling", "program": "dft", "known_error": "In our tests on 54 crystals with direct gaps over 1.2 eV, it missed the refractive index measured below the gap by 3% on average, while Abbe numbers were about a quarter too high, and absorption near the edge was often only half the measured."}, "notes": ["Coordinates of k are in the reciprocal axes of the conventional cell."], "caution": "Some of these results are doubtful; see the notes after them.", "structure": {"cell": {"a": 11.981, "b": 13.714, "c": 4.259}, "sites": [["Sr", "2a", 0, 0, 0], ["Sr", "4g", 0.0861, 0.2545, 0], ["Sr", "4g", 0.1734, 0.5158, 0], ["Ga", "4h", 0.177, 0.7106, 0.5], ["As", "4g", 0.1622, 0.8121, 0], ["As", "4h", 0.0113, 0.4094, 0.5], ["As", "4h", 0.1587, 0.1, 0.5]], "relaxed_in": "r²SCAN+rVV10", "starting_structure": "a calculated one from the Alexandria database"}, "values": {"refractive_index_at_long_wavelengths": 3.15, "electronic_permittivity": 9.94, "refractive_index_at_589_nm": 3.74, "refractive_index_at_589_nm_by_polarisation": {"along a": 3.64, "along b": 3.56, "along c": 4.0}, "birefringence_at_long_wavelengths": 0.228, "birefringence_at_589_nm": 0.439, "abbe_number": null, "onset_of_direct_absorption_at_1_per_μm_eV": 1.21, "onset_above_band_gap_eV": 0.66, "onset_of_direct_absorption_at_10_per_μm_eV": 2.03, "direct_absorption_at_589_nm_per_μm": 14, "efficiency_of_an_ideal_solar_cell_0.5_μm_thick_by_direct_absorption_percent": 11.5}, "ground_state": {"method": "r²SCAN+rVV10", "program": "dft", "energy_above_hull_meV_per_atom": 4, "magnetic_order": "none"}, "notes_on_the_results": {"notes": ["Every transition is moved up by 0.34 eV, which makes the least direct gap 0.55 eV, as in HSE06. That is also its band gap.", "The transition across r²SCAN+rVV10's least direct gap, at a point near k = (0, 0.41, 0), is weak: its Kane energy 2|p|²/m is 0.04 eV, as a mean over polarisations (0.00 along a, 0.00 along b and 0.13 along c). That is summed over the 2 transitions within about 0.03 eV of the lowest. The first transition at that point whose mean Kane energy is 1 eV or more lies 1.07 eV higher.", "Direct absorption that is under 1 per μm, but can still matter in a thick piece, begins at the least direct gap of 0.55 eV.", "Some polarisation reaches 1 per μm at 1.06 eV, and at 1.24 eV all of them do, a spread of 0.17 eV. By axis, it is first reached at 1.24 eV along a, 1.16 eV along b and 1.06 eV along c.", "Up to 8 eV, the mean ε₂, smoothed by 0.1 eV, has peaks of 7.1 at 2.4 eV and 13 at 3.8 eV.", "Light of 589 nm lies above the direct gap, so the index there is the real part of a complex one, which we haven't tested and which can change fast with the wavelength. The mean index doesn't rise from 656 nm to 486, where it is 3.49 and 3.41, so it has no Abbe number.", "Sunlight (AM1.5G) offers 65.0 mA/cm² above the band gap of 0.55 eV, of which a film 500 nm thick on a mirror, with no reflection at its front, absorbs 45.2. With only the radiative loss of a perfect absorber with that gap, a film's efficiency would be 11.5%. That is as uncertain as the absorption near the edge.", "The shift exceeds the gap that it corrects, so the strength of the absorption near the edge is uncertain. Local fields, which are strong in a molecule or a molecular ion, would lower the index most along its bonds, and can halve the birefringence.", "The onsets share the error of HSE06's gap. In our tests on 27 semiconductors to which it gave under 1 eV, HSE06 missed the measured gap by 0.2 eV on average.", "The remaining notes are on the crystal's structure and ground state.", "In r²SCAN+rVV10, a gap as narrow as this crystal's is often half the real one, or less."]}, "run_times": {"this_property": ["HSE06 single point with band energies, 3 runs (26 atoms, 12 k-points): from 59 s (bands at 5 k-points) to 77 s (bands at 8 k-points) on 32 vCPUs (Intel Xeon), summing to 3.4 min.", "r²SCAN+rVV10 single point with independent-particle optics (26 atoms, 60 k-points, 30-point k-mesh for the optics, 341 bands, k·p interpolation between the k-points): 2.6 min on 16 vCPUs (Intel Xeon).", "r²SCAN+rVV10 single point with independent-particle optics (26 atoms, 60 k-points, 1 k-point for the optics, 83 empty bands): 55 s on 16 vCPUs (Intel Xeon).", "Together these used 2.8 vCPU-hours."]}}